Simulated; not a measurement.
{"formula": "Mg2RhZn6", "space_group": "P4_2/mnm", "property": "optical response and colour of a metal", "method": {"name": "r²SCAN", "program": "dft", "known_error": "In our tests on 21 metals, its reflectance near 633 nm missed the measured one by 4 percentage points in the median, but by 19 to 28 in copper, TiN and AuAl₂, and in an earlier test by 38 in VN."}, "notes": ["The spectrum is that of independent particles, without local fields or spin–orbit coupling. The free electrons' damping isn't calculated, but taken as 0.1 eV. The transitions between bands are smeared by 0.1 eV, and their lifetimes, which would smooth peaks and dips, are left out.", "A reflectance is a flat surface's at normal incidence, and the colour is that of its mirror reflection in daylight. They and ε are means over polarisations. The film is free-standing and has that mean ε, and the sunlight is AM1.5G. The sphere is far smaller than the wavelength, and a value for a range is a mean over photon energy. The dip is the lowest clear local minimum from 390 to 750 nm, and its place is only rough.", "The lowest plasmon is taken as the first energy at which ε₁ rises through zero with an ε₂ under 2, or under 5 if that zero is sharp. The strongest peak of energy loss can lie far higher. Over 8 eV ε₁ often grazes zero, so the plasmon can be many eV wide, and another zero could have counted. Its energy hasn't been tested against measurement."], "structure": {"cell": {"a": 8.299, "c": 3.841}, "sites": [["Mg", "4f", 0.3398, 0.3398, 0], ["Rh", "2a", 0, 0, 0], ["Zn", "4g", 0.3336, 0.6664, 0], ["Zn", "8i", 0.002, 0.6636, 0]], "relaxed_in": "r²SCAN", "starting_structure": "a calculated one from the Alexandria database"}, "values": {"unscreened_plasma_energy_of_free_electrons_eV": 6.05, "least_unscreened_plasma_energy_over_polarisations_eV": 5.77, "polarisation_of_plasmon_and_onset": "along c", "lowest_plasmon_eV": 13.41, "interband_onset_eV": null, "reflectance_percent": {"450 nm": 62, "550 nm": 66, "633 nm": 71, "650 nm": 71}, "permittivity_at_633_nm": {"ε1": -15, "ε2": 22}, "dip_in_reflectance": {"wavelength_nm": 400, "reflectance_percent": 58}, "interband_ε2": {"0.5 eV": 97, "0.75 eV": 52, "1 eV": 36, "1.25 eV": 32, "1.5 eV": 34, "2 eV": 20, "3 eV": 14, "5 eV": 4.6}, "plasmonic_quality_−ε1/ε2_at_633_nm": 0.72, "colour_CIELAB": {"L*": 85, "a*": 2, "b*": 4, "C*": 5}, "sunlight_absorbed_by_an_opaque_piece_percent": 28, "daylight_through_a_10_nm_film_percent": 21, "width_of_hyperbolic_range_eV": 0.0, "absorption_of_a_small_sphere_in_water_um2_per_um3": {"400 to 700 nm": 14, "700 to 1350 nm": 3.4}, "mean_interband_ε2_from_800_to_2500_nm": 45}, "ground_state": {"method": "r²SCAN", "program": "dft", "energy_above_hull_meV_per_atom": 96, "magnetic_order": "none"}, "notes_on_the_results": {"notes": ["The free electrons' plasma energy is 6.05 eV (5.8 across c and 6.6 along c). The plasmon is given for light polarised along c, where the crystal conducts best. With the transitions between bands, the lowest plasmon lies at 13.41 eV, where that polarisation's ε₁ rises through zero and ε₂, with the free electrons' part, is 0.85.", "For light polarised along c, the ε₂ of the transitions between bands is already over 1 at 0.3 eV, the lowest energy that is looked at, so no onset is given. A clear window, in which it stays under 1 just above the plasmon, is looked for only where the plasmon lies under 5 eV.", "At 633 nm, depending on the polarisation, it reflects 69% across c and 75% along c, a contrast of 6 points.", "The absorption of a small sphere of it in water has no strong, clear peak between 0.5 and 5 eV, but rises to 85 μm² per μm³ by 5 eV. The sphere's plasmon needs ε₁ near −3.5 and a small ε₂."]}, "run_times": {"this_property": ["r²SCAN single point with independent-particle optics (18 atoms, 216 k-points, 203 bands, k·p interpolation between the k-points): 4.2 min on 4 vCPUs (Intel Xeon)."]}}